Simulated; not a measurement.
{"material": "amorphous SiO₂/largely crystalline HfO₂ with an oxide layer of Y, at 3.6×10¹⁴ cations/cm²", "family": "thinner and thicker dipole layers between amorphous silica and largely crystalline hafnia", "design": {"dopant": "Y", "codopant": null, "share": 50, "cations": 4}, "added_cations_1e14_per_cm2": {"Y": 3.63}, "method": "Learned potentials made this structure. NEP89 quenched the two films, and PET-MAD relaxed them, and then, with every mass set to 25 u, melted the middle of the stack at 5000 K, held it at 3200 K for 4.5 ps, cooled it to 1400 K in 9 ps and then to 100 K, and relaxed it. r²SCAN at 500 eV (PAW, Γ point, dipole correction) then relaxed it for up to 12 steps, towards 0.12 eV/Å. Atoms tagged 0 stayed where the potentials put them, and those tagged 2 moved as one body. The undoped stacks' and crystalline oxides' values were calculated beforehand in the DFT code, with the same PAW files. A threshold shift is the vacuum step of a blank, which is the same stack with a layer of HfO₂, less this stack's. The blank's layer has as many cations as this one. What HSE06 adds to the blank is taken from a blank with eight. No cell was tested for whether bonds still join the silica to the hafnia.", "check_against_measurements": "At this dose the method failed its check. With La, Al and Y, mean shifts from the blank were 0.165 V off, where predicting no shift gives 0.166, though the three came out in the measured order. From the stack with no layer, which wasn't the check's zero, they were 0.05 V off. The measured values were interpolated or scaled from other doses, and the other elements and quantities are unchecked at this one. Measured with Y alone, in other stacks: −0.14 V for 0.1 nm of its oxide, and −0.22 V for 0.7 nm (Zheng et al., IEEE Transactions on Electron Devices, 2022).", "limits": "There is no silicon channel, gate metal or fixed charge, and the layer was put at the interface by hand. The potentials have no explicit long-range electrostatics. PET-MAD's energies favour large dipoles more than r²SCAN's do, so it probably exaggerates differences between layers. The slab's free faces can set its gap. The melt's height is fixed by an assumed volume for each oxide, which the added thickness mostly repeats.", "note": "This is one small glass. Its step scatters from glass to glass by 0.6 to 1.2 V, depending on the layer, so only the mean of many is a prediction. A state's shares are as the DFT code divides it among the atoms, and another division would give other shares.", "zero_of_the_shifts": "The blank only adds HfO₂ to HfO₂, which should shift nothing, yet its vacuum step lies 0.21 ± 0.05 V from that of the stack with no layer, for an unknown cause. So the zero of these shifts is unsure by about that much, and those from the blank were mostly more negative than the measured ones. This layer's mean shift is negative from the blank and positive from the stack with no layer, so the calculation doesn't show which way it moves a threshold.", "threshold_shift_of_all_cells_V": {"mean": -0.165, "standard_error": 0.071, "cells": 128, "mean_from_the_stack_with_no_layer": 0.048}, "r2SCAN": {"vacuum_step_hafnia_less_silica_eV": -1.605, "slab_gap_eV": 4.244, "highest_filled_state_shares": {"O": 0.94, "Si": 0.0, "Hf": 0.04, "Y": 0.02}, "lowest_empty_state_shares": {"O": 0.4, "Si": 0.0, "Hf": 0.6, "Y": 0.0}, "threshold_shift_V": 0.486, "largest_force_left_eV_per_angstrom": 0.562, "dopants": {"Y": {"effective_coordination_number": 5.3, "oxygen_bond_angstrom": 2.271, "share_of_its_oxygens_on_Si": 0.3, "share_of_its_oxygens_on_Hf": 0.75}}, "Si_O_Si_bridges": 44, "oxygens_on_one_Si": 8, "O_O_bonds": 0}, "HSE06_on_that_structure": {"vacuum_step_hafnia_less_silica_eV": -1.771, "slab_gap_eV": 5.225}, "structure_from_the_learned_potentials": {"cell_angstrom": [10.5, 10.5, 28.0], "elements": "O O O O Si O O Si O O O Si O O Si O O Si O O O O O O O O O O Si O Si O Si O O Si O Si O O O O Si O Si O O Si O O Si Si Si O O Si O O O O O Si Si O Si Si O Si Si Si O O O O O O O O O O O Hf Hf O Hf Hf O O O O O O O O O O O O O Hf O Hf O Hf O O O Hf O O O O Hf O O O O O Hf O Hf O Hf Hf Hf Hf Hf Hf Hf Hf O O O Hf Hf O O Hf O O O Hf O Hf Y O O O O Y Y O O Y", "tags": "1011110101001111001100110100100110001000100101010101011100000001010010011121111122212121112221212222221212111222111122121121111121221222222211121111111111", "positions_angstrom": [[1.326, 1.987, 9.952], [8.316, 8.392, 5.535], [0.789, 4.934, 13.512], [2.0, 0.496, 11.945], [2.495, 1.844, 11.098], [10.406, 2.642, 12.615], [6.318, 6.711, 5.356], [1.271, 3.466, 13.213], [1.421, 1.264, 5.61], [6.194, 0.469, 10.561], [6.534, 1.057, 6.035], [5.37, 5.598, 6.048], [3.976, 9.612, 10.182], [4.473, 5.34, 9.814], [9.547, 8.647, 13.073], [10.463, 7.47, 13.697], [9.181, 1.003, 5.676], [1.27, 0.757, 8.907], [5.99, 2.781, 11.826], [8.334, 1.719, 11.431], [0.269, 9.429, 5.811], [5.67, 9.144, 5.843], [6.761, 6.447, 10.612], [3.133, 7.422, 9.119], [2.613, 5.385, 7.651], [5.37, 5.313, 12.51], [7.86, 4.992, 8.212], [8.038, 2.604, 7.393], [5.271, 6.042, 11.083], [3.978, 0.631, 5.811], [2.709, 4.539, 6.267], [9.233, 6.292, 10.067], [3.421, 8.168, 10.531], [3.137, 3.019, 6.564], [5.168, 0.045, 8.108], [8.206, 8.943, 8.435], [1.142, 9.874, 9.688], [0.126, 0.5, 6.194], [1.202, 4.577, 5.674], [2.591, 0.856, 7.98], [2.437, 3.119, 12.089], [9.595, 8.329, 7.856], [6.825, 8.054, 6.117], [4.494, 7.406, 11.421], [2.78, 1.459, 6.479], [3.888, 1.618, 10.272], [8.992, 4.563, 5.873], [8.131, 7.265, 10.765], [10.44, 6.802, 5.882], [1.658, 2.732, 14.627], [10.389, 5.257, 6.355], [1.251, 9.682, 11.289], [3.793, 6.082, 8.492], [10.287, 9.441, 11.851], [9.464, 3.728, 10.133], [6.776, 1.373, 11.781], [3.939, 5.173, 5.379], [8.042, 10.459, 7.869], [7.034, 8.044, 7.746], [0.086, 0.824, 7.806], [4.993, 6.322, 7.448], [9.786, 8.22, 6.241], [7.77, 4.099, 6.862], [8.108, 8.713, 10.013], [9.235, 4.966, 9.082], [4.819, 0.37, 9.698], [6.305, 4.276, 6.204], [5.329, 0.082, 6.485], [9.133, 3.118, 11.618], [7.97, 1.132, 6.758], [10.423, 5.112, 7.99], [2.13, 8.349, 11.497], [7.781, 3.795, 15.02], [3.028, 7.062, 15.125], [5.738, 6.925, 22.59], [4.668, 5.103, 16.831], [4.528, 3.425, 19.036], [4.986, 2.984, 14.624], [7.589, 8.981, 17.615], [6.994, 3.545, 18.282], [8.501, 1.673, 20.827], [1.781, 8.67, 22.216], [4.367, 10.422, 21.117], [1.743, 10.334, 15.563], [9.615, 3.424, 21.117], [5.965, 8.515, 18.514], [5.779, 5.168, 20.634], [1.583, 3.192, 17.93], [4.128, 1.704, 17.012], [4.549, 6.86, 18.999], [8.18, 6.92, 22.642], [2.928, 10.421, 22.64], [3.252, 5.172, 20.828], [8.284, 4.236, 12.475], [0.488, 6.923, 22.588], [1.819, 0.221, 18.3], [5.738, 3.421, 22.592], [0.53, 8.67, 20.631], [2.929, 3.421, 22.644], [1.78, 5.171, 22.216], [8.18, 10.421, 22.64], [7.033, 8.67, 22.217], [2.28, 8.392, 17.482], [1.781, 1.669, 22.216], [10.24, 8.44, 16.779], [0.529, 5.172, 20.63], [4.384, 10.378, 15.17], [3.562, 6.846, 16.928], [9.507, 5.024, 16.923], [3.252, 1.672, 20.828], [8.503, 8.67, 20.827], [8.5, 5.172, 20.826], [0.608, 8.904, 18.509], [9.839, 10.418, 19.017], [10.086, 6.939, 18.906], [9.831, 1.844, 16.659], [8.179, 3.423, 22.644], [5.779, 1.663, 20.634], [3.372, 10.197, 16.902], [0.528, 1.662, 20.632], [6.31, 3.884, 13.392], [9.722, 3.35, 18.992], [7.031, 1.669, 22.218], [8.58, 7.308, 17.115], [5.729, 1.197, 15.075], [0.426, 4.995, 18.386], [0.406, 1.655, 18.474], [5.725, 5.118, 18.542], [4.366, 3.422, 21.12], [5.608, 1.832, 18.408], [2.929, 6.921, 22.642], [5.78, 8.669, 20.634], [4.899, 10.413, 18.856], [9.617, 10.422, 21.115], [7.032, 5.171, 22.218], [3.252, 8.671, 20.827], [0.488, 3.423, 22.586], [4.367, 6.923, 21.117], [5.739, 10.422, 22.59], [0.488, 10.422, 22.588], [1.975, 5.609, 17.32], [8.37, 3.254, 16.835], [8.134, 6.848, 15.331], [9.617, 6.922, 21.115], [3.048, 3.562, 16.333], [4.748, 8.566, 16.97], [6.849, 1.557, 16.749], [9.416, 9.806, 14.178], [6.679, 0.862, 13.333], [9.27, 5.579, 14.057], [0.15, 1.005, 14.762], [7.05, 6.603, 18.329], [8.398, 7.669, 12.339], [1.292, 8.227, 15.201]]}, "structure_after_r2SCAN": {"cell_angstrom": [10.5, 10.5, 28.0], "elements": "O O O O Si O O Si O O O Si O O Si O O Si O O O O O O O O O O Si O Si O Si O O Si O Si O O O O Si O Si O O Si O O Si Si Si O O Si O O O O O Si Si O Si Si O Si Si Si O O O O O O O O O O O Hf Hf O Hf Hf O O O O O O O O O O O O O Hf O Hf O Hf O O O Hf O O O O Hf O O O O O Hf O Hf O Hf Hf Hf Hf Hf Hf Hf Hf O O O Hf Hf O O Hf O O O Hf O Hf Y O O O O Y Y O O Y", "tags": "1011110101001111001100110100100110001000100101010101011100000001010010011121111122212121112221212222221212111222111122121121111121221222222211121111111111", "positions_angstrom": [[1.414, 1.96, 9.973], [8.316, 8.392, 5.535], [1.298, 4.744, 13.797], [1.995, 0.438, 11.953], [2.603, 1.748, 11.083], [10.562, 2.813, 12.525], [6.318, 6.711, 5.356], [1.534, 3.26, 13.238], [1.421, 1.264, 5.61], [6.44, 0.39, 10.288], [6.534, 1.057, 6.035], [5.37, 5.598, 6.048], [4.239, 9.46, 10.329], [4.437, 5.23, 9.755], [9.48, 8.275, 13.087], [10.349, 6.941, 13.315], [9.181, 1.003, 5.676], [1.27, 0.757, 8.907], [6.303, 2.465, 11.782], [8.671, 1.554, 11.254], [0.269, 9.429, 5.811], [5.67, 9.144, 5.843], [6.653, 6.444, 10.526], [3.189, 7.428, 9.148], [2.613, 5.385, 7.651], [5.445, 4.958, 12.364], [7.86, 4.992, 8.212], [8.038, 2.604, 7.393], [5.25, 5.845, 11.061], [3.978, 0.631, 5.811], [2.709, 4.539, 6.267], [9.176, 6.25, 10.101], [3.515, 8.071, 10.599], [3.137, 3.019, 6.564], [5.168, 0.045, 8.108], [8.206, 8.943, 8.435], [1.104, 9.876, 9.72], [0.126, 0.5, 6.194], [1.202, 4.577, 5.674], [2.591, 0.856, 7.98], [2.65, 3.03, 12.051], [9.595, 8.329, 7.856], [6.825, 8.054, 6.117], [4.377, 7.115, 11.526], [2.78, 1.459, 6.479], [3.987, 1.45, 10.3], [8.992, 4.563, 5.873], [8.032, 7.227, 10.734], [10.44, 6.802, 5.882], [1.856, 2.2, 14.43], [10.389, 5.257, 6.355], [1.262, 9.603, 11.298], [3.793, 6.082, 8.492], [10.415, 9.346, 12.113], [9.564, 3.682, 10.019], [7.124, 1.102, 11.563], [3.939, 5.173, 5.379], [8.042, 10.459, 7.869], [7.034, 8.044, 7.746], [0.086, 0.824, 7.806], [4.993, 6.322, 7.448], [9.786, 8.22, 6.241], [7.77, 4.099, 6.862], [8.119, 8.682, 9.998], [9.235, 4.966, 9.082], [4.946, 0.251, 9.702], [6.305, 4.276, 6.204], [5.329, 0.082, 6.485], [9.278, 3.041, 11.479], [7.97, 1.132, 6.758], [10.423, 5.112, 7.99], [2.173, 8.297, 11.489], [7.977, 3.073, 14.734], [3.538, 6.225, 14.507], [6.071, 6.05, 22.006], [5.156, 4.322, 16.234], [4.837, 2.592, 18.395], [5.193, 2.312, 14.31], [7.893, 8.294, 17.211], [7.346, 2.686, 17.867], [8.834, 0.799, 20.244], [2.114, 7.796, 21.633], [4.7, 9.547, 20.533], [2.064, 9.321, 14.794], [9.947, 2.549, 20.533], [6.223, 7.722, 17.97], [6.112, 4.293, 20.05], [1.946, 2.37, 17.568], [4.489, 0.751, 16.454], [4.88, 6.012, 18.41], [8.513, 6.045, 22.059], [3.261, 9.546, 22.057], [3.585, 4.297, 20.245], [8.337, 4.074, 12.322], [0.82, 6.048, 22.005], [2.127, -0.623, 17.517], [6.071, 2.546, 22.008], [0.863, 7.795, 20.048], [3.261, 2.546, 22.061], [2.113, 4.296, 21.633], [8.512, 9.546, 22.057], [7.366, 7.795, 21.634], [2.661, 7.523, 16.845], [2.114, 0.794, 21.633], [10.652, 7.471, 16.196], [0.862, 4.297, 20.046], [4.753, 9.623, 14.464], [3.978, 6.018, 16.325], [9.916, 4.138, 16.313], [3.584, 0.798, 20.244], [8.836, 7.796, 20.244], [8.833, 4.297, 20.243], [1.013, 8.035, 17.889], [10.229, 9.527, 18.439], [10.399, 6.085, 18.347], [10.211, 1.01, 16.145], [8.512, 2.548, 22.06], [6.112, 0.788, 20.051], [3.664, 9.303, 16.103], [0.861, 0.788, 20.049], [6.428, 3.587, 13.336], [10.016, 2.499, 18.39], [7.364, 0.795, 21.635], [8.858, 6.666, 16.726], [6.026, 0.518, 14.608], [0.791, 4.147, 17.802], [0.758, 0.789, 17.91], [6.14, 4.298, 17.984], [4.699, 2.548, 20.537], [5.933, 0.952, 17.88], [3.261, 6.046, 22.058], [6.112, 7.794, 20.05], [5.224, 9.552, 18.371], [9.95, 9.547, 20.532], [7.364, 4.296, 21.635], [3.584, 7.796, 20.243], [0.821, 2.548, 22.002], [4.699, 6.048, 20.534], [6.072, 9.548, 22.006], [0.82, 9.547, 22.005], [2.4, 4.764, 16.796], [8.728, 2.366, 16.438], [8.181, 6.082, 15.053], [9.95, 6.047, 20.531], [3.484, 2.746, 16.037], [5.115, 7.771, 16.347], [7.198, 0.742, 16.278], [9.352, 9.274, 14.311], [7.07, 0.284, 12.94], [9.543, 4.842, 14.055], [0.529, 0.195, 14.241], [7.414, 5.832, 17.915], [8.206, 7.697, 12.271], [1.66, 7.126, 14.468]]}, "run_times": ["melt and quench of 2 cells with the learned potential PET-MAD, 64 runs (154 atoms): 2,004 to 4,438 s each on 4 vCPUs (AMD EPYC, Intel Xeon).", "r²SCAN relaxation, 128 runs (154 atoms): 98 to 738 s each on 16 vCPUs (AMD EPYC, Intel Xeon).", "HSE06 single point, 4 runs (154 atoms): 364 to 607 s each on 16 vCPUs (AMD EPYC)."]}